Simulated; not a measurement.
{"formula": "La2Ti2O7", "space_group": "C2/m", "property": "large polarons", "method": {"name": "r²SCAN, by Fröhlich's model and Feynman's solution of it, from the band masses, the Born charges and the vibrations at Γ", "program": "dft", "known_error": "In our tests on six simple semiconductors and halides, the electrons' coupling lay within 20% of the value that follows from measurements in five (listed by Devreese, arXiv:cond-mat/0004497) and was half of it in CuCl (whose measured phonon we took from memory), and holes, edges of d or f bands and compounds of Pb, Bi or Po weren't tested."}, "notes": ["Masses are in electron masses, at the polar phonons' energy from each band edge, and α is the Fröhlich coupling. The model leaves out short-range forces, which can trap a carrier whatever its α.", "Here k is in the reciprocal vectors of the cell that is given.", "The remaining notes are on the crystal's structure and ground state.", "In a wide-gap oxide of Ti, V, Nb, Ta, Mo or W, the gap in r²SCAN is typically 0 to 15% below the measured edge of absorption, by our tests."], "caution": "Some of these results are doubtful; see the notes after them.", "values": {"electron_frohlich_coupling": null, "electron_polaron_binding_meV": null, "electron_polaron_mass_m_e": null, "hole_frohlich_coupling": null, "hole_polaron_binding_meV": null, "hole_polaron_mass_m_e": null, "mean_longitudinal_polar_phonon_meV": 68}, "structure": {"cell": {"a": 7.484, "b": 9.592, "c": 5.157, "beta": 101.18}, "sites": [["La", "4g", 0, 0.3005, 0], ["Ti", "4i", 0.2292, 0, 0.418], ["O", "2c", 0, 0, 0.5], ["O", "4i", 0.3955, 0, 0.725], ["O", "8j", 0.2437, 0.1552, 0.2221]], "relaxed_in": "r²SCAN", "starting_structure": "a calculated one from the Alexandria database"}, "ground_state": {"method": "r²SCAN", "program": "dft", "energy_above_hull_meV_per_atom": 88, "magnetic_order": "none"}, "notes_on_the_results": {"notes": ["ε∞ is 3.86 and ε₀ is 12.4, and 1/ε∞ − 1/ε₀, as a mean over directions, is 0.179. The longitudinal polar modes that screen most lie between 31 and 109 meV. One mean stands for them only roughly.", "Electrons, at the zone-boundary point k = (0.5, 0.5, 0): the conductivity mass is 3.8, and α uses ⟨√m⟩² = 5.3. Summed over the polar modes, α is 6.04, and with a mean phonon of 68 meV the length √(ħ/2mω) is 3.3 Å. The polaron is bound by 458 meV, and its mass is 330. With the band's anisotropy, the coupling is taken to add to the polaron's mass as α = 9.53 would in a round band. By direction and band, the masses run from about 1.9 to 280 or more, so one mass stands for them only roughly. The polaron's binding and mass are unsure, since so strongly coupled a carrier may well trap itself and hop, which a large polaron's model doesn't describe. None of these numbers for the electrons counts as a value, since in r²SCAN another valley at a point near k = (0, 1, 0.5), or a flat stretch of the band, lies within 0.05 eV of their edge, and the model leaves that out.", "Holes, at the zone-boundary point k = (0, 1, 0.5): the conductivity mass is 1.8, and α uses ⟨√m⟩² = 1.9. Summed over the polar modes, α is 3.63, and with a mean phonon of 68 meV the length √(ħ/2mω) is 5.4 Å. The polaron is bound by 260 meV, and its mass is 4.5. With the band's anisotropy, the coupling is taken to add to the polaron's mass as α = 4.01 would in a round band. By direction and band, the masses run from about 1.0 to 3.4 or more, so one mass stands for them only roughly. So heavy a carrier, with so short a length, may really be a small polaron, which this model doesn't describe. None of these numbers for the holes counts as a value, since in r²SCAN another valley at a point near k = (0, 0.44, 0), or a flat stretch of the band, lies within 0.05 eV of their edge, and the model leaves that out.", "The remaining notes are on the crystal's structure and ground state.", "The crystal lies 88 meV per atom above another structure of this formula, a measured one (COD 1001022) in space group P2_1."]}, "run_times": {"this_property": ["r²SCAN DFPT Γ-point phonons, permittivity and Born charges with their ground state (11 atoms, 48 k-points, further k-points of its own for the field's response): 21 s on 16 vCPUs (AMD EPYC).", "r²SCAN single point with band energies, 2 runs (11 atoms, 48 k-points): 6 s (bands at 105 k-points) and 9 s (bands at 189 k-points) on 16 vCPUs (AMD EPYC).", "r²SCAN single point with band energies, 6 runs (11 atoms, 48 k-points): from 7 s (bands at 5 k-points) to 10 s (bands at 1 k-point) on 4 vCPUs (AMD EPYC), summing to 50 s.", "Together these used 13 vCPU-minutes."]}}